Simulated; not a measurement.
{"formula": "Na3Co5O10", "space_group": "Cm", "property": "band gap", "method": {"name": "HSE06, without phonons or spin–orbit coupling", "program": "dft", "known_error": "In our tests on 44 magnetic insulators of 3d metals, HSE06 missed the measured gap, mostly an edge of absorption, by 0.7 eV on average, and was usually too wide."}, "notes": ["Whether the gap is direct is judged in the zone of the magnetic cell, which is twice as large as the crystal's primitive cell and folds its bands.", "Excitations within a partly filled d shell can absorb light far below this gap.", "The remaining notes are on the crystal's structure and ground state.", "r²SCAN+U can choose the wrong magnetic order, or give one to a crystal that really has none."], "values": {"band_gap_eV": 2.71, "gap_type": "direct", "least_direct_gap_eV": 2.71, "sizes_of_the_largest_moments_within_atomic_spheres_μB": {"Co": 1.06}}, "structure": {"cell": {"a": 4.861, "b": 14.138, "c": 5.689, "beta": 106.82}, "sites": [["Na", "2a", 0, 0, 0], ["Na", "4b", 0.0148, 0.1997, 1.0006], ["Co", "2a", 0.8468, 0, 0.4894], ["Co", "4b", 0.3467, 0.3, 0.4918], ["Co", "4b", 0.3508, 0.1003, 0.5024], ["O", "2a", 0.2404, 0, 0.6729], ["O", "2a", 0.4477, 0, 0.323], ["O", "4b", 0.2426, 0.2007, 0.6765], ["O", "4b", 0.2442, 0.4001, 0.6744], ["O", "4b", 0.4487, 0.1985, 0.3138], ["O", "4b", 0.4629, 0.3994, 0.3143]], "relaxed_in": "r²SCAN+U (U = 2.3 eV on Co)", "starting_structure": "a calculated one from the Materials Project"}, "ground_state": {"method": "r²SCAN+U", "program": "dft", "energy_above_hull_meV_per_atom": 18, "band_gap_eV": 1.68, "magnetic_order": "antiferromagnetic"}, "notes_on_the_results": {"notes": ["The remaining notes are on the crystal's structure and ground state.", "Another structure of this formula, one built by analogy with a form of Na₃Ni₅O₁₀, in space group P-1, lies 9 meV per atom below the crystal."]}, "run_times": {"this_property": ["HSE06 single point with band energies (36 atoms, 24 k-points, bands at 6 k-points, spin-polarised): 3.5 min on 16 vCPUs (AMD EPYC)."]}}